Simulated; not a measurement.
{"formula": "Sr3SnS4", "space_group": "I4/mmm", "property": "surface energy and band edges", "of": {"face": "(1 0 1)", "termination": "half a plane of SnS, with SrS at 1.33 Å beneath it as cut"}, "method": {"name": "r²SCAN+rVV10 on a slab, with HSE06 for the band edges that are marked so", "program": "dft", "known_error": "In our tests on ten faces, ionisation energies were on average 0.4 eV off in HSE06 and 0.8 in r²SCAN, and up to 1.1 and 1.7 too low (MgO), and seven faces' affinities 0.3 and 0.4 eV off on average, and up to 0.9 and 1.2; the surface energy is untested."}, "notes": ["The cut leaves half of one plane on each side, and a face that ends in a whole plane can have very different values.", "The cut breaks 10.0 Sr–S (2.98 to 2.99 Å) and 5.0 Sn–S (2.97 to 2.98 Å) bonds per nm², for the two new faces together.", "The slab is bare and stoichiometric. A learned potential (PET-OMat) chose its cut and starting positions, from which r²SCAN+rVV10 relaxed it, with its middle held. A reconstruction may have been missed.", "The remaining notes are on the crystal's structure and ground state.", "The gap in r²SCAN+rVV10 is typically 20 to 30% too narrow, by our tests.", "With spin–orbit coupling a gap in r²SCAN+rVV10 is usually too narrow, so it needn't be nearer the real one than the gap without."], "caution": "Some of these results are doubtful; see the notes after them.", "values": {"surface_energy_J_per_m2": 0.71, "ionisation_energy_eV": 4.3, "electron_affinity_eV": 3.17, "ionisation_energy_hse06_eV": 4.43, "electron_affinity_hse06_eV": 3.01, "gap_at_face_eV": 1.13, "tensile_surface_stress_averaged_over_directions_N_per_m": 0.4, "outer_atoms_move_out_from_slab_middle_A": {"Sn": -0.17, "S": -0.04}}, "structure": {"cell": {"a": 5.963, "c": 11.948}, "sites": [["Sr", "2a", 0, 0, 0], ["Sr", "4d", 0, 0.5, 0.25], ["Sn", "2b", 0, 0, 0.5], ["S", "4c", 0, 0.5, 0], ["S", "4e", 0, 0, 0.2518]], "relaxed_in": "r²SCAN+rVV10", "starting_structure": "a calculated one from the Alexandria database", "slab": {"atoms": 64, "thickness_A": 21.3, "surface_cell": {"a": 5.96, "b": 13.35, "gamma": 90.0}}}, "ground_state": {"method": "r²SCAN+rVV10", "program": "dft", "energy_above_hull_meV_per_atom": 32, "magnetic_order": "none"}, "notes_on_the_results": {"notes": ["Relaxed in a learned potential, the crystal itself gains a little by distorting, which may have lowered this surface energy by up to 0.05 J/m².", "The final run, on a finer mesh than the relaxation's, leaves forces of up to 0.12 eV/Å, so the moves are rough.", "The values leave out spin–orbit coupling, which takes the crystal's gap from 1.13 to 1.03 eV, and can move both band edges.", "Another cut of this face gives 0.69 J/m², as the mean of its two sides.", "Another cut of this face gives 0.61 J/m², as the mean of its two sides."]}, "run_times": {"this_property": ["The learned potential PET-OMat, first guess at the structure, which DFT may not use (8 atoms): 9 s on 4 vCPUs (AMD EPYC).", "The learned potential PET-OMat, screening and relaxations of candidate slabs, 3 runs (at most 128 atoms): from 37 s (1 face) to 1.8 min (12 faces) on 16 vCPUs, summing to 3.6 min.", "r²SCAN+rVV10 single point, 14 runs (cell with vacuum): from 12 s (32 atoms, 16 k-points) to 46 s (64 atoms, 8 k-points) on 16 vCPUs (AMD EPYC), summing to 5.6 min.", "r²SCAN+rVV10 single point, 9 runs: from 11 s (8 atoms, 80 k-points) to 31 s (24 atoms, 9 k-points, cell with vacuum) on 4 vCPUs (AMD EPYC), summing to 3.0 min.", "r²SCAN+rVV10 relaxation in a fixed cell, 10 runs (cell with vacuum): from 12 s (24 atoms, 9 k-points, 5 steps) to 87 s (64 atoms, 6 k-points, 9 steps) on 16 vCPUs (AMD EPYC), summing to 5.7 min.", "r²SCAN+rVV10 single point with band energies, 5 runs (cell with vacuum): from 27 s (32 atoms, 16 k-points, bands at 17 k-points) to 1.8 min (64 atoms, 6 k-points, bands at 17 k-points) on 16 vCPUs (AMD EPYC), summing to 5.5 min.", "r²SCAN+rVV10 single point with band energies, 2 runs (8 atoms, bands at 1 k-point): 6 s (75 k-points) and 7 s (32 k-points) on 4 vCPUs (AMD EPYC).", "HSE06 single point with band energies (8 atoms, 75 k-points, bands at 4 k-points): 21 s on 16 vCPUs (AMD EPYC).", "HSE06 single point, 5 runs (cell with vacuum): from 28 s (24 atoms, 9 k-points) to 93 s (48 atoms, 4 k-points) on 16 vCPUs (AMD EPYC), summing to 4.5 min.", "Together these used 7.0 vCPU-hours.", "These runs were for 5 cuts of its faces together."]}}